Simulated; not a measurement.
{"formula": "V6PtAl5", "space_group": "Immm", "property": "relaxed structure and formation energy", "method": {"name": "r²SCAN", "program": "dft", "known_error": "On magnetic metals in our tests, it missed measured formation enthalpies by 0.08 eV per atom and volumes by 2% on average. Its competing phases and elements may have used any of our builds. Put on one zero, their energies agreed within 0.13 meV per atom in nine of ten, but about one magnetic run in fifty ended in another state."}, "notes": ["A learned potential took the relaxation's first steps, and DFT finished it. No distortion of lower symmetry was looked for, except any that an order of spins or orbitals brings, so the crystal may be unstable against one.", "In our tests the cohesive energies of 22 transition metals missed by 0.4 eV per atom on average, and a compound carries its elements' errors in proportion.", "The states at the Fermi level are averaged over about 0.1 eV.", "A label such as V1 counts that element's sites, in the structure's order.", "The formation energy is relative to bcc V, fcc Pt and fcc Al.", "Our list of phases has no other structure of this formula, so none was compared.", "r²SCAN can give a metal moments that are too large, or that the real one lacks, and can choose the wrong order.", "r²SCAN's large moments on V made several metals' volumes over 5% too large in our tests."], "values": {"formation_energy_eV_per_atom": -0.466, "energy_above_hull_meV_per_atom": 21, "cohesive_energy_eV_per_atom": 4.77, "band_gap_eV": 0.0, "states_at_fermi_level_per_eV_per_atom": 0.35, "unenhanced_sommerfeld_coefficient_mJ_per_K2_per_mol_of_atoms": 0.82, "density_g_per_cm3": 6.07, "volume_Å3_per_atom": 14.5, "magnetic_order": "antiferromagnetic", "kind_of_order_is_decided_in_this_method": true, "net_moment_μB_per_formula_unit": 0.0, "formation_energy_with_spin_orbit_eV_per_atom": -0.464, "band_gap_with_spin_orbit_eV": 0.0, "states_at_fermi_level_with_spin_orbit_per_eV_per_atom": 0.35, "dimensions_of_bonding": 3, "is_polar": false, "nearest_neighbours_Å": {"Pt–Al": 2.54, "V–V": 2.64, "V–Al": 2.67}, "neighbours": {"V1": "6 Al (2 at 2.67, 2 at 2.71 and 2 at 2.74 Å), 4 V at 2.69 Å and 2 Pt at 2.97 Å [cuboctahedron]", "V2": "4 V (2 at 2.64 and 2 at 2.69 Å), 7 Al at 2.67 to 2.93 Å and 1 Pt at 2.79 Å [cuboctahedron]", "Pt": "4 Al at 2.54 Å and 8 V (4 at 2.79 and 4 at 2.97 Å) [cuboctahedron]", "Al1": "8 V (4 at 2.67 and 4 at 2.74 Å) and 4 Al at 2.74 Å [cuboctahedron]", "Al2": "2 Pt at 2.54 Å, 8 V (2 at 2.71, 2 at 2.77 and 4 at 2.93 Å) and 2 Al at 2.73 Å", "Al3": "8 V (2 at 2.67, 2 at 2.69 and 4 at 2.80 Å) and 4 Al (2 at 2.73 and 2 at 2.74 Å) [cuboctahedron]"}, "shortest_distances_of_other_pairs_Å": {"Pt–Pt": 3.99}, "lowest_mixture_of_other_formulas": [{"formula": "V3Al", "space_group": "Fm-3m", "share_of_atoms": 0.417, "formation_energy_eV_per_atom": -0.278, "structure_is_from": "our own calculations"}, {"formula": "VAl", "space_group": "P2_1/m", "share_of_atoms": 0.292, "formation_energy_eV_per_atom": -0.351, "structure_is_from": "OQMD"}, {"formula": "VPt2Al4", "space_group": "R-3m", "share_of_atoms": 0.292, "formation_energy_eV_per_atom": -0.922, "structure_is_by_analogy": true}], "energy_above_that_mixture_meV_per_atom": 21}, "structure": {"cell": {"a": 3.986, "b": 8.19, "c": 10.658}, "sites": [["V", "4g", 0, 0.2696, 0], ["V", "8l", 0, 0.2399, 0.3307], ["Pt", "2b", 0, 0.5, 0.5], ["Al", "2c", 0.5, 0.5, 0], ["Al", "4i", 0, 0, 0.1473], ["Al", "4j", 0.5, 0, 0.3229]], "relaxed_in": "r²SCAN", "before_relaxation": {"source": "a calculated one from the Alexandria database", "space_group": "Immm", "cell": {"a": 3.822, "b": 8.184, "c": 10.899}, "sites": [["V", "4g", 0, 0.2644, 0], ["V", "8l", 0, 0.2411, 0.33], ["Pt", "2b", 0, 0.5, 0.5], ["Al", "2c", 0.5, 0.5, 0], ["Al", "4i", 0, 0, 0.1529], ["Al", "4j", 0.5, 0, 0.327]]}}, "notes_on_the_results": {"notes": ["The values with spin–orbit coupling rest on a further run, with no atom moved and the spins started along c. All the others leave it out. The coupling's change in the states at the Fermi level is only rough, above all near a band's edge, since its tetrahedra aren't corrected for the bands' curvature.", "The hull is built from a list of measured and predicted phases of these elements, in the same method. Most of those were relaxed by a learned potential and then loosely by DFT, which in a few left the potential's cell as it was. Where a further search of such a phase's structure and magnetic order ended lower and lowers the hull, that result counts."]}, "run_times": {"relaxation_and_ground_state": ["The learned potential PET-OMat, first guess at the structure, which DFT may not use (12 atoms): 8 s on 4 vCPUs (AMD EPYC).", "r²SCAN single point, 4 runs (12 atoms): from 10 s (288 k-points, light settings) to 18 s (72 k-points, spin-polarised) on 4 vCPUs (AMD EPYC), summing to 53 s.", "r²SCAN single point, 33 runs: from 8 s (12 atoms, 640 k-points) to 36 s (24 atoms, 144 k-points, spin-polarised, light settings) on 16 vCPUs (AMD EPYC), summing to 11 min.", "r²SCAN relaxation, 5 runs: from 11 s (12 atoms, 288 k-points, 6 steps) to 43 s (24 atoms, 120 k-points, spin-polarised, 11 steps) on 16 vCPUs (AMD EPYC), summing to 1.9 min.", "r²SCAN single point with band energies (12 atoms, 540 k-points, bands at 192 k-points, spin-polarised): 41 s on 16 vCPUs (AMD EPYC).", "r²SCAN single point with density of states (12 atoms, 135 k-points, 1,080-point k-mesh for the density of states, spin-polarised): 27 s on 16 vCPUs (AMD EPYC).", "r²SCAN+SOC single point with density of states (12 atoms, 135 k-points, 1,080-point k-mesh for the density of states): 80 s on 16 vCPUs (AMD EPYC).", "Together these used 4.1 vCPU-hours."]}}